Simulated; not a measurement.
{"formula": "LiSrAl3N4", "space_group": "P-1", "property": "the band gap in LAK, TASK, mTASK or HLE17, semilocal stand-ins for a hybrid", "method": {"name": "a meta-GGA made for gaps, starting from the crystal as relaxed in r²SCAN", "program": "VASP 6.6.1", "settings": {"functional": "mTASK"}, "run_in": "mTASK", "in_general": "Each meta-GGA is self-consistent on the ground state's structure and magnetic order, without spin–orbit coupling. Against measured gaps, our mean signed errors for s–p semiconductors and for insulators over 4.5 eV were: TASK +0.1 and −0.5 eV, mTASK +0.4 and +0.5, LAK −0.2 and −2.4, HLE17 −0.3 and −1.7, and r²SCAN −0.6 and −2.5. All were low for oxides with empty d shells, and TASK averaged −0.7 in oxides and fluorides. VASP gives the levels, and our own scripts find the band edges. Any check in GPAW calls Libxc through a wrapper of our own for LAK and HLE17, and makes some of its PAW files afresh."}, "values": {"band_gap_in_mTASK_in_eV": 4.58, "excess_of_the_least_direct_gap_over_the_band_gap_in_mTASK_in_eV": 0.32}, "structure": {"cell": {"a": 5.838, "b": 7.473, "c": 9.917, "alpha": 83.63, "beta": 76.83, "gamma": 79.59}, "sites": [["Li", "2i", 0.0313, 0.1738, 0.3881], ["Li", "2i", 0.2897, 0.3203, 0.8552], ["Sr", "2i", 0.4762, 0.1159, 0.1283], ["Sr", "2i", 0.4957, 0.366, 0.3727], ["Al", "2i", 0.031, 0.939, 0.1244], ["Al", "2i", 0.0524, 0.4543, 0.6232], ["Al", "2i", 0.0635, 0.7035, 0.8669], ["Al", "2i", 0.3216, 0.057, 0.6003], ["Al", "2i", 0.325, 0.5597, 0.1019], ["Al", "2i", 0.3318, 0.7915, 0.3525], ["N", "2i", 0.1144, 0.4171, 0.2202], ["N", "2i", 0.1263, 0.145, 0.9957], ["N", "2i", 0.1507, 0.6324, 0.4716], ["N", "2i", 0.1589, 0.9093, 0.7387], ["N", "2i", 0.3018, 0.7908, 0.1674], ["N", "2i", 0.331, 0.2952, 0.6438], ["N", "2i", 0.3373, 0.0228, 0.4117], ["N", "2i", 0.3488, 0.5686, 0.9075]], "relaxed_in": "r²SCAN", "starting_structure": "a calculated one from the Materials Project"}, "notes_on_the_results": {"notes": ["Band gap in mTASK, by VASP, on the structure that r²SCAN gave: 4.58 eV, indirect, from a point near k = (0.13, 0.32, 0.5) to the zone-boundary point k = (0.5, 0.5, 0.5). The least direct gap is 4.89 eV, at the zone-boundary point k = (0.5, 0.5, 0.5). Here k is in the reciprocal axes of the conventional cell.", "Band gap in r²SCAN itself, by our DFT code in the ground state: 3.45 eV, indirect, from a point near k = (0.13, 0.33, 0.5) to the zone-boundary point k = (0.5, 0.5, 0.5)."]}, "run_times": {"this_calculation": ["VASP, mTASK ground state and band-edge search (36 atoms, 30 k-points): 31 min on 16 vCPUs (AMD EPYC)."]}}